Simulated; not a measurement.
{"formula": "LaAlO3", "space_group": "P-1", "property": "spin–orbit splittings at the band edges", "method": {"name": "r²SCAN with spin–orbit coupling", "program": "dft", "known_error": "In our tests on 11 semiconductors with no atom heavier than tellurium, r²SCAN's split-off energies were typically 5% under the measured ones (in Carrier and Wei, arXiv:cond-mat/0403409), while its gaps are usually too narrow, and its spin splittings have had only one test against measurement (Sakano et al., arXiv:1205.3005)."}, "notes": ["The bands, and so the gap, were made self-consistent with spin–orbit coupling, with no atom moved.", "The crystal has an inversion, which with time reversal keeps every level twofold, so no band's spins are split.", "Coordinates of k are in the reciprocal axes of the conventional cell.", "The remaining notes are on the crystal's structure and ground state.", "The gap in r²SCAN is typically 20 to 30% too narrow, by our tests."], "structure": {"cell": {"a": 6.81, "b": 6.87, "c": 9.718, "alpha": 70.23, "beta": 82.98, "gamma": 77.92}, "sites": [["La", "2i", 0.0654, 0.4125, 0.3349], ["La", "2i", 0.2401, 0.2462, 0.998], ["La", "2i", 0.4091, 0.7836, 0.3589], ["Al", "2i", 0.0644, 0.0248, 0.6998], ["Al", "2i", 0.2776, 0.7695, 0.9868], ["Al", "2i", 0.4078, 0.6631, 0.7103], ["O", "2i", 0.0502, 0.7236, 0.4052], ["O", "2i", 0.118, 0.5874, 0.0678], ["O", "2i", 0.143, 0.1082, 0.2628], ["O", "2i", 0.149, 0.0092, 0.8676], ["O", "2i", 0.2624, 0.9007, 0.6046], ["O", "2i", 0.2721, 0.4584, 0.7418], ["O", "2i", 0.3939, 0.8444, 0.1077], ["O", "2i", 0.3967, 0.405, 0.4103], ["O", "2i", 0.4754, 0.6904, 0.869]], "relaxed_in": "r²SCAN", "starting_structure": "a calculated one from the Alexandria database"}, "values": {"r²SCAN_gap_without_the_coupling_eV": 5.02, "r²SCAN_gap_with_the_coupling_eV": 5.01, "valence_top_at": "near k = (−0.25, 0.25, 0.42)", "conduction_bottom_at": "Γ", "valence_spin_splitting_meV": 0, "valence_spin_splitting_coefficient_α_eV_Å": 0, "conduction_spin_splitting_meV": 0, "conduction_spin_splitting_coefficient_α_eV_Å": 0}, "measured": ["Measured on LaAlO3 (perovskite, R-3c): band gap 5.6 eV.", "Measured on LaAlO3 (R-3c): band gap 5.6 eV (single crystal, optical measurement).", "Measured on LaAlO3 (amorphous): band gap 5.6 eV."], "ground_state": {"method": "r²SCAN", "program": "dft", "energy_above_hull_meV_per_atom": 84, "magnetic_order": "none"}, "notes_on_the_results": {"notes": ["Without the coupling, neither edge is a threefold level that lies clear of the other bands, so no split-off energy is given.", "The remaining notes are on the crystal's structure and ground state.", "The crystal lies 84 meV per atom above another structure of this formula, a measured one (COD 1521190) in space group R-3c."]}, "run_times": {"this_property": ["r²SCAN+SOC single point with band energies (30 atoms, 24 k-points, with a search for the band edges over many further k-points): 32 s on 16 vCPUs (AMD EPYC)."]}}